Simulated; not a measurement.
{"formula": "SrTiSi3O9", "space_group": "P-6c2", "property": "electronic permittivity and Born charges", "method": {"name": "HSE06 perturbation theory, with the ions held, on the structure from r²SCAN", "program": "dft", "known_error": "In our tests of HSE06 on 19 crystals without moments, the electronic permittivity was typically 2% from the measured one, and at worst 35% too low."}, "notes": ["The indices and the reflectance, at normal incidence, hold well below the gap and above the vibrations, and the polarisability is by Clausius and Mossotti's relation. A single permittivity is a mean over directions, and the single index and the reflectance follow from the mean electronic permittivity. The principal indices are listed lowest first, and the birefringence is their spread.", "Tensors have x along a and y in the plane of a and b, and a Born tensor is that of the atom at its site's listed position, with a row for each direction of the field. An element's sites are numbered in the structure's order.", "The structure's stability wasn't tested in HSE06.", "The remaining notes are on the crystal's structure and ground state.", "In a wide-gap oxide of Ti, V, Nb, Ta, Mo or W, the gap in r²SCAN is typically 0 to 15% below the measured edge of absorption, by our tests."], "values": {"electronic_permittivity": 2.95, "refractive_index": 1.72, "principal_refractive_indices": [1.701, 1.701, 1.748], "birefringence": 0.047, "reflectance_below_the_gap": 0.07, "electronic_polarisability_Å3_per_formula_unit": 17.0, "electronic_permittivity_tensor": [[2.89, 0, 0], [0, 2.89, 0], [0, 0, 3.05]], "born_charges_e": [{"site": "Sr", "mean": 2.59, "tensor": [[2.84, 0, 0], [0, 2.84, 0], [0, 0, 2.1]]}, {"site": "Ti", "mean": 5.08, "tensor": [[4.71, 0, 0], [0, 4.71, 0], [0, 0, 5.8]]}, {"site": "Si", "mean": 3.52, "tensor": [[2.82, -0.19, 0], [0.47, 3.99, 0], [0, 0, 3.75]]}, {"site": "O1", "mean": -1.86, "tensor": [[-1.47, 0.63, 0], [0.35, -2.86, 0], [0, 0, -1.25]]}, {"site": "O2", "mean": -2.11, "tensor": [[-1.66, -0.41, 0.76], [-0.51, -2.1, 0.6], [0.86, 0.72, -2.57]]}]}, "structure": {"cell": {"a": 6.515, "c": 9.82}, "sites": [["Sr", "2a", 0, 0, 0], ["Ti", "2c", "1/3", "2/3", 0], ["Si", "6k", 0.4383, 0.0429, 0.25], ["O", "6k", 0.4104, 0.2791, 0.25], ["O", "12l", 0.0978, 0.4086, 0.1124]], "relaxed_in": "r²SCAN", "starting_structure": "a guess, made by putting other elements into a known structure and scaling its cell"}, "ground_state": {"method": "r²SCAN", "program": "dft", "energy_above_hull_meV_per_atom": 8, "magnetic_order": "none"}, "run_times": {"this_property": ["HSE06 single point (28 atoms, 18 k-points): 33 s on 16 vCPUs (Intel Xeon).", "HSE06 DFPT permittivity and Born charges with their ground state (28 atoms, 18 k-points, further k-points of its own for the field's response): 71 s on 32 vCPUs (Intel Xeon).", "Together these used 47 vCPU-minutes."]}}